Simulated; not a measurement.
{"formula": "Sr2CuO2Cl2", "space_group": "I4/mmm", "property": "refractive index and optical absorption", "method": {"name": "r²SCAN by independent particles, moved to HSE06's gap, without excitons, local fields, phonons or spin–orbit coupling", "program": "dft", "known_error": "We have no test on magnets, and in our tests on 54 other crystals with direct gaps over 1.2 eV, it missed the refractive index measured below the gap by 3% on average."}, "notes": ["The onsets share the error of HSE06's gap. In our tests on nine magnetic oxides of copper, HSE06's gap was always wider than the measured one, by 1.4 eV on average.", "The remaining notes are on the crystal's structure and ground state.", "r²SCAN can choose the wrong magnetic order, or give one to a crystal that really has none."], "caution": "Some of these results are doubtful; see the notes after them.", "structure": {"cell": {"a": 3.959, "c": 15.792}, "sites": [["Sr", "4e", 0, 0, 0.3933], ["Cu", "2a", 0, 0, 0], ["O", "4c", 0, 0.5, 0], ["Cl", "4e", 0, 0, 0.1822]], "relaxed_in": "r²SCAN", "starting_structure": "a measured one from the Crystallography Open Database"}, "values": {"refractive_index_at_long_wavelengths": 1.97, "electronic_permittivity": 3.87, "refractive_index_at_589_nm": 2.06, "refractive_index_at_589_nm_by_polarisation": {"across c": 2.17, "along c": 1.81}, "birefringence_at_long_wavelengths": 0.254, "birefringence_at_589_nm": 0.356, "abbe_number": 12, "onset_of_direct_absorption_at_1_per_μm_eV": 3.54, "onset_above_band_gap_eV": 0.82, "onset_of_direct_absorption_at_10_per_μm_eV": 3.58, "direct_absorption_at_589_nm_per_μm": 0, "efficiency_of_an_ideal_solar_cell_0.5_μm_thick_by_direct_absorption_percent": 0.8}, "measured": ["The measured optical gap is about 2 eV, at the peak of the charge-transfer exciton, at an unstated temperature, from the optical absorption spectrum, taken here to be of the form with space group I4/mmm (quoted by Lövenich et al., arXiv:cond-mat/0103034, 2001).", "A measured optical gap includes the effect of vibrations, which usually narrow it, by as much as 1 eV in the widest gaps. The exciton's binding lowers it too, and only some calculations include that. It can lie above a calculated one where the gap is indirect or forbidden, or where it is read from a Tauc plot, which depends on the kind of transition that is assumed.", "Measured: electronic permittivity 3.8 (quoted experimental value)."], "ground_state": {"method": "r²SCAN", "program": "dft", "energy_above_hull_meV_per_atom": 0, "magnetic_order": "antiferromagnetic"}, "notes_on_the_results": {"notes": ["Every transition is moved up by 2.30 eV, which makes the least direct gap 3.54 eV, as in HSE06. The band gap in HSE06 is 2.73 eV, and without phonons nothing is absorbed between the two.", "The transition across r²SCAN's least direct gap is forbidden or nearly so: its Kane energy 2|p|²/m is under 0.01 eV. The first transition at that point whose mean Kane energy is 1 eV or more lies 2.33 eV higher. But absorption is strong just above that gap, so the transition across the least direct gap doesn't describe the edge.", "Some polarisation reaches 1 per μm at 3.54 eV, and at 5.05 eV all of them do, a spread of 1.50 eV. By axis, it is first reached at 3.54 eV across c and 5.05 eV along c.", "Up to 11 eV, the mean ε₂, smoothed, has 5 peaks, of which the lowest in energy and the most prominent are 8.3 at 3.7 eV, 1.8 at 4.6 eV, 1.0 at 5.3 eV and 0.59 at 6.7 eV.", "Sunlight (AM1.5G) offers 3.7 mA/cm² above the band gap of 2.73 eV, of which a film 500 nm thick on a mirror, with no reflection at its front, absorbs 0.4 by direct transitions. With only the radiative loss of a perfect absorber with that gap, a film's efficiency would be 0.8%. With so indirect a gap a real film also absorbs with a phonon's help, as silicon does, and could be far more efficient. That is as uncertain as the absorption near the edge.", "The shift exceeds the gap that it corrects, so the strength of the absorption near the edge is uncertain. Where that absorption is strong, the index is uncertain too, even at long wavelengths. In a magnet one shift for all transitions is crude, and those within an ion's own shell, which colour many such crystals, are missing.", "The remaining notes are on the crystal's structure and ground state.", "Without a U, the gap in r²SCAN of a compound with moments on an open d shell can be several times too narrow."]}, "run_times": {"this_property": ["HSE06 single point with band energies (14 atoms, 36 k-points, bands at 5 k-points, spin-polarised): 40 s on 16 vCPUs (AMD EPYC).", "r²SCAN single point with independent-particle optics, 2 runs (14 atoms, 200 k-points, spin-polarised): 27 s (1 k-point for the optics, 40 empty bands) and 5.7 min (70 empty bands) on 16 vCPUs (AMD EPYC).", "Together these used 1.8 vCPU-hours."]}}